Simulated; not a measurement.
{"formula": "LiYb2F7", "space_group": "Cmm2", "property": "refractive index and optical absorption", "method": {"name": "r²SCAN by independent particles, moved to HSE06's gap, without excitons, local fields, phonons or spin–orbit coupling", "program": "dft", "known_error": "We have no test on compounds of ytterbium, and in our tests on 54 other crystals with direct gaps over 1.2 eV, it missed the refractive index measured below the gap by 3% on average."}, "notes": ["Spin–orbit coupling, which is left out, splits a partly filled f shell, and may change the gap and this spectrum markedly.", "The onsets share the error of HSE06's gap. We have no test on such magnets, and in our tests on 44 magnetic insulators of 3d metals HSE06 missed the measured gap by 0.7 eV on average.", "The remaining notes are on the crystal's structure and ground state.", "r²SCAN binds trivalent Yb too weakly, by about 0.6 eV for each Yb atom beyond its usual error, and divalent YbCl₂ by 0.4, in our tests against measurement. It also puts Yb's filled 4f levels too high, which narrows the gap of a compound of divalent Yb or closes it.", "Beside the open 4f shell of trivalent Ce, Eu or Yb, the gap in r²SCAN usually opens at the 4f levels, and was 4 to 8 times too narrow in our tests on five oxides.", "With spin–orbit coupling a gap in r²SCAN is usually too narrow, so it needn't be nearer the real one than the gap without.", "r²SCAN can choose the wrong magnetic order, or give one to a crystal that really has none."], "caution": "Some of these results are doubtful; see the notes after them.", "values": {"refractive_index_at_long_wavelengths": 1.36, "electronic_permittivity": 1.85, "refractive_index_at_589_nm": 1.36, "refractive_index_at_589_nm_by_polarisation": {"along a": 1.36, "along b": 1.37, "along c": 1.37}, "birefringence_at_long_wavelengths": 0.009, "birefringence_at_589_nm": 0.009, "abbe_number": 140, "onset_of_direct_absorption_at_1_per_μm_eV": 6.67, "onset_above_band_gap_eV": 0.11, "onset_of_direct_absorption_at_10_per_μm_eV": 6.67, "direct_absorption_at_589_nm_per_μm": 0, "efficiency_of_an_ideal_solar_cell_0.5_μm_thick_by_direct_absorption_percent": 0.0}, "structure": {"cell": {"a": 6.866, "b": 10.896, "c": 4.281}, "sites": [["Li", "2a", 0, 0, 0], ["Yb", "4e", 0, 0.3068, 0.0047], ["F", "2b", 0, 0.5, 0.0429], ["F", "4e", 0, 0.2976, 0.5052], ["F", "8f", 0.1858, 0.139, 0.9993]], "relaxed_in": "r²SCAN", "starting_structure": "a guess, made by putting other elements into another crystal's structure, and relaxing or resizing it with learned potentials"}, "ground_state": {"method": "r²SCAN", "program": "dft", "energy_above_hull_meV_per_atom": 70, "magnetic_order": "antiferromagnetic"}, "notes_on_the_results": {"notes": ["The shift to HSE06's gap, of 5.52 eV, is probably set by d or f levels. It would then be false for the other transitions, and this spectrum far from the real one.", "Every transition is moved up by 5.52 eV, which makes the least direct gap 6.67 eV, as in HSE06. The band gap in HSE06 is 6.56 eV, and without phonons nothing is absorbed between the two.", "The transition across r²SCAN's least direct gap is forbidden or nearly so: its Kane energy 2|p|²/m is under 0.01 eV. No transition at that point up to 3.0 eV higher has a mean Kane energy of 1 eV. But absorption is strong just above that gap, so the transition across the least direct gap doesn't describe the edge.", "Up to 14 eV, the mean ε₂, smoothed by 0.1 eV, has a peak of 0.13 at 8.7 eV.", "The shift exceeds the gap that it corrects, so the strength of the absorption near the edge is uncertain. Where that absorption is strong, the index is uncertain too, even at long wavelengths. In a magnet one shift for all transitions is crude, and those within an ion's own shell, which colour many such crystals, are missing. r²SCAN misplaces the f levels of Yb, so the transitions from or to them are unreliable."]}, "run_times": {"this_property": ["HSE06 single point with band energies, with its SCF unconverged (20 atoms, 30 k-points, bands at 6 k-points, spin-polarised): 4.9 min on 16 vCPUs (Intel Xeon).", "HSE06 single point with band energies (20 atoms, 30 k-points, bands at 6 k-points, spin-polarised): 29 min on 16 vCPUs (Intel Xeon).", "r²SCAN single point with independent-particle optics, 2 runs (20 atoms, 162 k-points, spin-polarised): 2.8 min (1 k-point for the optics, 47 empty bands) and 20 min (86 empty bands, k·p interpolation between the k-points) on 16 vCPUs (Intel Xeon).", "Together these used 15 vCPU-hours."]}}